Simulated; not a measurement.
{"formula": "Rb2SrTa2O7", "space_group": "I4/mmm", "property": "band gap under pressure", "method": {"name": "r²SCAN, from cells of slightly less and more volume with the shape and atoms relaxed, at 0 K", "program": "dft", "known_error": "In our tests of r²SCAN on nine mostly stiff crystals without moments, the gap's dE/d ln V was on average 1.0 eV from the measured one and its dE/dP 7 meV per GPa, though a soft crystal's error per GPa can be many times that."}, "notes": ["The slopes leave out spin–orbit coupling, which can change them.", "The remaining notes are on the crystal's structure and ground state.", "The gap in r²SCAN is typically 20 to 30% too narrow, by our tests."], "caution": "Some of these results are doubtful; see the notes after them.", "values": {"gap_slope_with_pressure_meV_per_GPa": 8.1, "gap_slope_with_log_volume_eV": -0.71, "least_direct_gap_slope_with_log_volume_eV": 0.4, "hydrostatic_bulk_modulus_GPa": 86.7}, "structure": {"cell": {"a": 3.999, "c": 22.572}, "sites": [["Rb", "4e", 0, 0, 0.193], ["Sr", "2a", 0, 0, 0], ["Ta", "4e", 0, 0, 0.4073], ["O", "2b", 0, 0, 0.5], ["O", "4e", 0, 0, 0.3251], ["O", "8g", 0, 0.5, 0.0843]], "relaxed_in": "r²SCAN", "starting_structure": "a calculated one, made by putting other elements into a structure from the Materials Project or the Crystallography Open Database and relaxing it with the learned potential PET-OMat"}, "ground_state": {"method": "r²SCAN", "program": "dft", "energy_above_hull_meV_per_atom": 0, "band_gap_eV": 2.61, "band_gap_with_spin_orbit_eV": 2.6, "magnetic_order": "none"}, "notes_on_the_results": {"notes": ["With 2% less and more volume (steps of 0.02 in ln V), and the shape and atoms relaxed, the pressure changes by +1.97 and −1.50 GPa, which is a bulk modulus of 86.7 GPa. Each 1% of volume changes a by 0.18% and c by 0.65%.", "The r²SCAN gap changes by +14 meV when squeezed and by −14 meV when stretched, so dE/d ln V is −0.71 eV and dE/dP is 8.1 meV per GPa.", "The least direct gap changes by −12 meV when squeezed and by +4 meV when stretched, so its dE/d ln V is 0.40 eV and its dE/dP is −4.6 meV per GPa. The two sides differ, so that slope is rough.", "A slope of under 1 eV in the volume is within the method's error, so even its sign is unsure."]}, "run_times": {"this_property": ["r²SCAN relaxation in a fixed cell, 7 runs (12 atoms, 200 k-points): from 5 s (1 step) to 19 s (6 steps) on 16 vCPUs, summing to 72 s.", "r²SCAN single point with band energies, 3 runs (12 atoms, 49 k-points, bands at 26 k-points): 8 to 13 s each on 4 vCPUs (Intel Xeon), summing to 29 s.", "Together these used 21 vCPU-minutes."]}}